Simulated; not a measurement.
{"formula": "KRhF6", "space_group": "R-3", "property": "orbital make-up of the electronic states", "method": {"name": "r²SCAN, with Löwdin's projections of the states", "program": "our DFT code", "known_error": "In our tests on 61 crystals, our DFT code and VASP agreed within 0.05 eV on a centre and 1 point on a share nine times in ten, but another choice of orbitals often changes a share by 10 to 60% of itself, and typically moves a centre by 0.1 eV, or by 0.3 for an early metal's d and 0.7 for a metal's p."}, "notes": ["Our DFT code projects the states on free atoms' orbitals, made orthogonal by Löwdin's method, and our own script averages over energy, so counts and shares are approximate.", "A shell's centre is the mean energy of the middle 80% of its filled states, over all its element's atoms, and its marks are the means around their 10% and 90% points. Its count includes its share of the bonds, so a formally empty shell has one too.", "What a shell has below the lowest energy that is counted, as in the 2s bands of N, O and F, is left out, so its count can be short.", "Energies are from the valence-band top, and states are counted down to −12 eV, or −17 for K 3p. A shell may have gaps between its marks, so its centre is a mean and needn't be a level. Weight in a distant band can pull a mark far out, and the centre too.", "The shares of the highest filled and the lowest empty state are means over any states that are degenerate with them. Those within 0.3 eV can differ, since a flatter band nearby can outweigh that state.", "The rest of the states lies in shells that aren't named, such as most elements' outer s, or in no orbital, as between the atoms. Most metals' empty p shells aren't projected on, so their neighbours' counts and shares take in part of that weight.", "The remaining notes are on the crystal's structure and ground state.", "r²SCAN can choose the wrong magnetic order, or give one to a crystal that really has none."], "caution": "The crystal's structure or ground state is in some doubt; see the notes after the results.", "values": {"filled_shells": {"K 3p": {"electrons_per_atom": 6.0, "centre_eV": -10.5, "lower_mark_eV": -10.6, "upper_mark_eV": -10.4}, "Rh 4d": {"electrons_per_atom": 6.3, "centre_eV": -4.69, "lower_mark_eV": -6.7, "upper_mark_eV": -0.4}, "F 2p": {"electrons_per_atom": 5.5, "centre_eV": -3.28, "lower_mark_eV": -5.8, "upper_mark_eV": -1.8}}, "shares_within_0.3_eV_of_the_valence_band_top_percent": {"Rh 4d": 52, "F 2p": 46, "the rest": 2}, "shares_within_0.3_eV_of_the_conduction_band_bottom_percent": {"Rh 4d": 56, "F 2p": 42, "the rest": 2}, "shares_of_the_highest_filled_state_percent": {"Rh 4d": 51, "F 2p": 47, "the rest": 2}, "shares_of_the_lowest_empty_state_percent": {"Rh 4d": 58, "F 2p": 39, "the rest": 2}}, "structure": {"cell": {"a": 7.405, "c": 7.244}, "sites": [["K", "3a", 0, 0, 0], ["Rh", "3b", 0, 0, 0.5], ["F", "18f", 0.0639, 0.2288, 0.651]], "relaxed_in": "r²SCAN", "starting_structure": "a calculated one from the Materials Project"}, "ground_state": {"method": "r²SCAN", "program": "our DFT code", "energy_above_hull_meV_per_atom": 0, "magnetic_order": "antiferromagnetic"}, "notes_on_the_results": {"notes": ["The highest energy at which K 3p holds most of the states is −10.43 eV, and the next band begins 3.45 eV above that.", "The remaining notes are on the crystal's structure and ground state.", "In its magnetic order, a distortion strains the crystal by up to 1.1% and shifts atoms by up to 0.03 Å, which is averaged out in the structure that is given.", "Without a U, the gap in r²SCAN of a compound with moments on an open d shell can be several times too narrow.", "The ground state leaves out spin–orbit coupling, which is strong on Rh, and can change or remove the moments, and with them the order and any gap."]}, "run_times": {"this_property": ["Our DFT code, r²SCAN single point with density of states (16 atoms, 120 k-points, 864-point k-mesh for the density of states, spin-polarised): 68 s on 16 vCPUs (AMD EPYC)."]}}